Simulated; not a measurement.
{"series": "Responses to fields and strains: AlN with 4 X on cation sites, in a cell of 48 formula units, as a film at -3% strain", "what_changes": "the element X", "about": "These values are gathered from the members' own records, and the series may have further members that aren't given here. A pair of members is compared in the methods that have both. The methods disagree on it if two put it in opposite orders, each by more than any stated margin, and it's otherwise too close to tell if one is within that margin. Signs are counted likewise. A percentage is null where the mean size is within the margin. Agreement between methods doesn't show that they're right.", "quantities": [{"quantity": "the wurtzite phase's static permittivity along c", "methods_and_checks": ["DFT, for one domain at 0 K, from structures that the learned potential PET-MAD proposed. Each functional has its own relaxations. Against measurements, the static permittivity of stress-free cells in r²SCAN+rVV10 had errors of −35 to +15% (9 values) in AlN and its alloys."], "members": [{"member": "Sc", "r²SCAN+rVV10": 9.24, "r²SCAN": 9.28, "PBEsol": 9.84, "LDA": 9.6}, {"member": "B", "r²SCAN+rVV10": 9.33, "r²SCAN": 9.4, "PBEsol": 9.74, "LDA": 9.45}, {"member": "Y", "r²SCAN+rVV10": 9.61, "r²SCAN": 9.65, "PBEsol": 10.22, "LDA": 9.97}, {"member": "Gd", "r²SCAN+rVV10": 9.73, "r²SCAN": 9.76, "PBEsol": 10.34, "LDA": 10.1}, {"member": "La", "r²SCAN+rVV10": 10.95, "r²SCAN": 10.97, "PBEsol": 11.71, "LDA": 11.49}, {"member": "Lu", "r²SCAN+rVV10": 9.24, "r²SCAN": 9.28, "PBEsol": 9.83, "LDA": 9.59}, {"member": "In", "r²SCAN+rVV10": 8.97, "r²SCAN": 9.01, "PBEsol": 9.55, "LDA": 9.29}], "agreement": {"margin": 0.05, "all methods": {"on_each_member's_sign": {"agree": 7, "disagree": 0}, "on_each_pair's_order": {"agree": 18, "disagree": 2, "too_close_to_tell": 1}}, "r²SCAN against r²SCAN+rVV10": {"on_each_member's_sign": {"agree": 7, "disagree": 0}, "on_each_pair's_order": {"agree": 20, "disagree": 0, "too_close_to_tell": 1}, "mean_difference": 0.04, "mean_absolute_difference_as_percent_of_the_mean_size": 0.4, "mean_absolute_difference_in_changes_between_members_as_percent_of_their_mean_size": 2.3}, "PBEsol against r²SCAN+rVV10": {"on_each_member's_sign": {"agree": 7, "disagree": 0}, "on_each_pair's_order": {"agree": 18, "disagree": 2, "too_close_to_tell": 1}, "mean_difference": 0.594, "mean_absolute_difference_as_percent_of_the_mean_size": 6.2, "mean_absolute_difference_in_changes_between_members_as_percent_of_their_mean_size": 15.5}, "LDA against r²SCAN+rVV10": {"on_each_member's_sign": {"agree": 7, "disagree": 0}, "on_each_pair's_order": {"agree": 18, "disagree": 2, "too_close_to_tell": 1}, "mean_difference": 0.346, "mean_absolute_difference_as_percent_of_the_mean_size": 3.6, "mean_absolute_difference_in_changes_between_members_as_percent_of_their_mean_size": 18.8}}}, {"quantity": "the wurtzite phase's e33, in C/m²", "methods_and_checks": ["DFT, for one domain at 0 K, from structures that the learned potential PET-MAD proposed. Each functional has its own relaxations. Against measurements, the constants e of stress-free cells in r²SCAN+rVV10 had errors of −13 to +24% (14 values) in AlN and its alloys."], "members": [{"member": "Sc", "r²SCAN+rVV10": 1.11, "r²SCAN": 1.06, "PBEsol": 1.15, "LDA": 1.22}, {"member": "B", "r²SCAN+rVV10": 0.7, "r²SCAN": 0.63, "PBEsol": 0.88, "LDA": 0.95}, {"member": "Y", "r²SCAN+rVV10": 1.14, "r²SCAN": 1.09, "PBEsol": 1.18, "LDA": 1.25}, {"member": "Gd", "r²SCAN+rVV10": 1.04, "r²SCAN": 1.0, "PBEsol": 1.09, "LDA": 1.16}, {"member": "La", "r²SCAN+rVV10": 1.02, "r²SCAN": 0.97, "PBEsol": 1.1, "LDA": 1.17}, {"member": "Lu", "r²SCAN+rVV10": 1.08, "r²SCAN": 1.04, "PBEsol": 1.12, "LDA": 1.17}, {"member": "In", "r²SCAN+rVV10": 0.97, "r²SCAN": 0.93, "PBEsol": 1.01, "LDA": 1.06}], "agreement": {"margin": 0.015, "all methods": {"on_each_member's_sign": {"agree": 7, "disagree": 0}, "on_each_pair's_order": {"agree": 18, "disagree": 0, "too_close_to_tell": 3}}, "r²SCAN against r²SCAN+rVV10": {"on_each_member's_sign": {"agree": 7, "disagree": 0}, "on_each_pair's_order": {"agree": 21, "disagree": 0}, "mean_difference": -0.0486, "mean_absolute_difference_as_percent_of_the_mean_size": 4.8, "mean_absolute_difference_in_changes_between_members_as_percent_of_their_mean_size": 7.2}, "PBEsol against r²SCAN+rVV10": {"on_each_member's_sign": {"agree": 7, "disagree": 0}, "on_each_pair's_order": {"agree": 20, "disagree": 0, "too_close_to_tell": 1}, "mean_difference": 0.0671, "mean_absolute_difference_as_percent_of_the_mean_size": 6.7, "mean_absolute_difference_in_changes_between_members_as_percent_of_their_mean_size": 30.7}, "LDA against r²SCAN+rVV10": {"on_each_member's_sign": {"agree": 7, "disagree": 0}, "on_each_pair's_order": {"agree": 18, "disagree": 0, "too_close_to_tell": 3}, "mean_difference": 0.131, "mean_absolute_difference_as_percent_of_the_mean_size": 13.0, "mean_absolute_difference_in_changes_between_members_as_percent_of_their_mean_size": 36.7}}}, {"quantity": "the wurtzite phase's d33 with its plane clamped, in pm/V", "methods_and_checks": ["DFT, for one domain at 0 K, from structures that the learned potential PET-MAD proposed. Each functional has its own relaxations. Against measurements, the constants d of stress-free cells in r²SCAN+rVV10 had errors of −22 to +28% (9 values) in AlN and its alloys."], "members": [{"member": "Sc", "r²SCAN+rVV10": 2.65, "r²SCAN": 2.56, "PBEsol": 2.96, "LDA": 2.99}, {"member": "B", "r²SCAN+rVV10": 1.48, "r²SCAN": 1.35, "PBEsol": 1.96, "LDA": 2.03}, {"member": "Y", "r²SCAN+rVV10": 2.84, "r²SCAN": 2.74, "PBEsol": 3.18, "LDA": 3.2}, {"member": "Gd", "r²SCAN+rVV10": 2.58, "r²SCAN": 2.49, "PBEsol": 2.91, "LDA": 2.93}, {"member": "La", "r²SCAN+rVV10": 2.55, "r²SCAN": 2.44, "PBEsol": 2.96, "LDA": 3.0}, {"member": "Lu", "r²SCAN+rVV10": 2.63, "r²SCAN": 2.54, "PBEsol": 2.93, "LDA": 2.94}, {"member": "In", "r²SCAN+rVV10": 2.13, "r²SCAN": 2.05, "PBEsol": 2.36, "LDA": 2.37}], "agreement": {"margin": 0.05, "all methods": {"on_each_member's_sign": {"agree": 7, "disagree": 0}, "on_each_pair's_order": {"agree": 15, "disagree": 1, "too_close_to_tell": 5}}, "r²SCAN against r²SCAN+rVV10": {"on_each_member's_sign": {"agree": 7, "disagree": 0}, "on_each_pair's_order": {"agree": 18, "disagree": 0, "too_close_to_tell": 3}, "mean_difference": -0.0986, "mean_absolute_difference_as_percent_of_the_mean_size": 4.1, "mean_absolute_difference_in_changes_between_members_as_percent_of_their_mean_size": 3.8}, "PBEsol against r²SCAN+rVV10": {"on_each_member's_sign": {"agree": 7, "disagree": 0}, "on_each_pair's_order": {"agree": 15, "disagree": 0, "too_close_to_tell": 6}, "mean_difference": 0.343, "mean_absolute_difference_as_percent_of_the_mean_size": 14.2, "mean_absolute_difference_in_changes_between_members_as_percent_of_their_mean_size": 19.2}, "LDA against r²SCAN+rVV10": {"on_each_member's_sign": {"agree": 7, "disagree": 0}, "on_each_pair's_order": {"agree": 16, "disagree": 1, "too_close_to_tell": 4}, "mean_difference": 0.371, "mean_absolute_difference_as_percent_of_the_mean_size": 15.4, "mean_absolute_difference_in_changes_between_members_as_percent_of_their_mean_size": 23.7}}}, {"quantity": "the wurtzite phase's thickness coupling kt², in %", "methods_and_checks": ["DFT, for one domain at 0 K, from structures that the learned potential PET-MAD proposed. Each functional has its own relaxations. Against measurements, the coupling of stress-free cells in r²SCAN+rVV10 had errors of −4 to +94% (7 values) in AlN and its alloys."], "members": [{"member": "Sc", "r²SCAN+rVV10": 3.5, "r²SCAN": 3.2, "PBEsol": 3.8, "LDA": 4.1}, {"member": "B", "r²SCAN+rVV10": 1.2, "r²SCAN": 1.0, "PBEsol": 1.9, "LDA": 2.3}, {"member": "Y", "r²SCAN+rVV10": 3.7, "r²SCAN": 3.4, "PBEsol": 4.0, "LDA": 4.3}, {"member": "Gd", "r²SCAN+rVV10": 3.0, "r²SCAN": 2.8, "PBEsol": 3.4, "LDA": 3.7}, {"member": "La", "r²SCAN+rVV10": 2.6, "r²SCAN": 2.4, "PBEsol": 3.0, "LDA": 3.3}, {"member": "Lu", "r²SCAN+rVV10": 3.4, "r²SCAN": 3.1, "PBEsol": 3.6, "LDA": 3.9}, {"member": "In", "r²SCAN+rVV10": 2.5, "r²SCAN": 2.3, "PBEsol": 2.7, "LDA": 3.0}], "agreement": {"margin": 0.15, "all methods": {"on_each_member's_sign": {"agree": 7, "disagree": 0}, "on_each_pair's_order": {"agree": 19, "disagree": 0, "too_close_to_tell": 2}}, "r²SCAN against r²SCAN+rVV10": {"on_each_member's_sign": {"agree": 7, "disagree": 0}, "on_each_pair's_order": {"agree": 19, "disagree": 0, "too_close_to_tell": 2}, "mean_difference": -0.243, "mean_absolute_difference_as_percent_of_the_mean_size": 8.5, "mean_absolute_difference_in_changes_between_members_as_percent_of_their_mean_size": 5.8}, "PBEsol against r²SCAN+rVV10": {"on_each_member's_sign": {"agree": 7, "disagree": 0}, "on_each_pair's_order": {"agree": 19, "disagree": 0, "too_close_to_tell": 2}, "mean_difference": 0.357, "mean_absolute_difference_as_percent_of_the_mean_size": 12.6, "mean_absolute_difference_in_changes_between_members_as_percent_of_their_mean_size": 19.4}, "LDA against r²SCAN+rVV10": {"on_each_member's_sign": {"agree": 7, "disagree": 0}, "on_each_pair's_order": {"agree": 19, "disagree": 0, "too_close_to_tell": 2}, "mean_difference": 0.671, "mean_absolute_difference_as_percent_of_the_mean_size": 23.6, "mean_absolute_difference_in_changes_between_members_as_percent_of_their_mean_size": 22.3}}}, {"quantity": "the wurtzite phase's C33, in GPa", "methods_and_checks": ["DFT, for one domain at 0 K, from structures that the learned potential PET-MAD proposed. Each functional has its own relaxations. Against measurements, the stiffness of stress-free cells in r²SCAN+rVV10 had errors of −16 to +14% (19 values) in AlN and its alloys."], "members": [{"member": "Sc", "r²SCAN+rVV10": 418.0, "r²SCAN": 417.0, "PBEsol": 389.0, "LDA": 406.0}, {"member": "B", "r²SCAN+rVV10": 473.0, "r²SCAN": 468.0, "PBEsol": 448.0, "LDA": 471.0}, {"member": "Y", "r²SCAN+rVV10": 400.0, "r²SCAN": 398.0, "PBEsol": 372.0, "LDA": 390.0}, {"member": "Gd", "r²SCAN+rVV10": 403.0, "r²SCAN": 401.0, "PBEsol": 376.0, "LDA": 394.0}, {"member": "La", "r²SCAN+rVV10": 399.0, "r²SCAN": 396.0, "PBEsol": 371.0, "LDA": 389.0}, {"member": "Lu", "r²SCAN+rVV10": 409.0, "r²SCAN": 408.0, "PBEsol": 381.0, "LDA": 400.0}, {"member": "In", "r²SCAN+rVV10": 455.0, "r²SCAN": 453.0, "PBEsol": 426.0, "LDA": 448.0}], "agreement": {"margin": 1.5, "all methods": {"on_each_member's_sign": {"agree": 7, "disagree": 0}, "on_each_pair's_order": {"agree": 20, "disagree": 0, "too_close_to_tell": 1}}, "r²SCAN against r²SCAN+rVV10": {"on_each_member's_sign": {"agree": 7, "disagree": 0}, "on_each_pair's_order": {"agree": 20, "disagree": 0, "too_close_to_tell": 1}, "mean_difference": -2.29, "mean_absolute_difference_as_percent_of_the_mean_size": 0.5, "mean_absolute_difference_in_changes_between_members_as_percent_of_their_mean_size": 4.6}, "PBEsol against r²SCAN+rVV10": {"on_each_member's_sign": {"agree": 7, "disagree": 0}, "on_each_pair's_order": {"agree": 20, "disagree": 0, "too_close_to_tell": 1}, "mean_difference": -27.7, "mean_absolute_difference_as_percent_of_the_mean_size": 6.6, "mean_absolute_difference_in_changes_between_members_as_percent_of_their_mean_size": 4.6}, "LDA against r²SCAN+rVV10": {"on_each_member's_sign": {"agree": 7, "disagree": 0}, "on_each_pair's_order": {"agree": 20, "disagree": 0, "too_close_to_tell": 1}, "mean_difference": -8.43, "mean_absolute_difference_as_percent_of_the_mean_size": 2.0, "mean_absolute_difference_in_changes_between_members_as_percent_of_their_mean_size": 10.7}}}]}